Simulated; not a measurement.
{"property": "how strain changes a hop's barrier", "host": "zinc-blende AlAs", "formula": "AlAs", "defect": "P on a site of As paired with a vacancy of As", "symbol": "P_As–v_As", "method": "Plane-wave PAW DFT, in a supercell of 256 sites with one k-point away from Γ, Gaussian smearing of 0.01 eV and no symmetry, at 0 K and without vibrations, dispersion or spin–orbit coupling. The starts are the lowest form and the highest saddle of the lowest path for long-range travel that a search with elastic bands had found in r²SCAN, without strain and with an older build. That path keeps the vacancy within 5.6 Å of the guest. r²SCAN relaxed the atoms to 0.005 eV/Å without strain, and to 0.01 at each strain of the series. The saddle, to twice those forces, came from a minimum-mode search that tested its curvature and order once but not its ends, and was mostly followed by relaxations across that mode and our own Newton steps along it. HSE06 and PBEsol each moved the atoms again, without strain. Each method has its own lattice and elastic constants, and its cutoff's middle is 450 eV in r²SCAN, 390 eV in HSE06 and 390 eV in PBEsol. Each relaxed cell was searched for lower electronic states. A strained one starts from the unstrained structure and magnetic order, so another form may come lower under strain. Dipoles come from the stress less the perfect supercell's, averaged over the defect's own symmetry. Charged formation energies have Kumagai and Oba's correction, with r²SCAN's static permittivity and its slope in the strain. Their dipoles take the band edge's own slope, in place of the program's estimated offset. A barrier is a plain difference of energies.", "no_result": "In this supercell r²SCAN's search didn't end on that hop's saddle, above its lowest form.", "run_times": ["r²SCAN relaxation and search for lower states of the perfect supercell, in the DFT code (256 atoms): 180 s on 32 vCPUs (AMD EPYC).", "r²SCAN relaxation and search for lower states, in the DFT code (255 atoms): 589 s on 32 vCPUs (AMD EPYC 9755).", "r²SCAN relaxations and searches for lower states under strain of the perfect supercell, in the DFT code, 7 runs (256 atoms): 357 to 1,077 s each on 32 vCPUs (AMD EPYC, AMD EPYC 9755, Intel Xeon).", "r²SCAN relaxations and searches for lower states under strain, in the DFT code (255 atoms): 3,637 s on 32 vCPUs (AMD EPYC 9755).", "r²SCAN saddle search and search for lower states, in the DFT code (255 atoms): 3,328 s on 32 vCPUs (AMD EPYC 9755).", "r²SCAN saddle searches and searches for lower states under strain, in the DFT code (255 atoms): 9,981 s on 32 vCPUs (AMD EPYC 9755).", "HSE06 relaxation and search for lower states of the perfect supercell, in the DFT code (256 atoms): 62 s on one H200.", "HSE06 relaxation and search for lower states, in the DFT code (255 atoms): 73 s on one H100.", "HSE06 saddle search and search for lower states, in the DFT code (255 atoms): 89 s on one H100.", "PBEsol relaxation and search for lower states of the perfect supercell, in the DFT code (256 atoms): 256 s on 16 vCPUs (AMD EPYC).", "PBEsol relaxation and search for lower states, in the DFT code (255 atoms): 397 s on 16 vCPUs (Intel Xeon 6975P-C).", "PBEsol saddle search and search for lower states, in the DFT code (255 atoms): 507 s on 16 vCPUs (Intel Xeon 6975P-C)."]}